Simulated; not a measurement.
{"material": "MoIr on AlN(10-10)", "family": "contacts to nitride semiconductors", "design": {"semiconductor": "AlN", "face": "(10-10)", "contact": "MoIr"}, "name": "MoIr on AlN(10-10)", "semiconductor": "AlN", "semiconductor_face": "(10-10)", "contact": "MoIr", "contact_structure": "relaxed from COD 1523679", "contact_space_group": "Pmma", "spin": "none, so any magnetic order is left out", "terminating_element": null, "segregated_element": null, "method": "Periodic cells of alternating semiconductor and contact, each with two interfaces and its own orientation of the contact, which takes the strain. The learned potential PET-MAD chose each cell's endings and arrangement. Our DFT code then relaxed all but the semiconductor's middle in r²SCAN (PAW, 480 eV). A barrier joins r²SCAN's Fermi level to the bulk's HSE06 band edges through the electrostatic potential in that middle, with spin–orbit coupling in the valence edge. It and the interface energy are means of the cell's two interfaces. The interface energy is against the bulk semiconductor and the strained contact, whose strain energy is the learned potential's, at the chemical potentials given, which are in the middle of any range that is left free, and against the pure element for any added atoms. That with no reservoir has each cell at the potentials that favour it least, of those that the two crystals allow. A relaxation has settled once its forces are under 0.12 eV/Å and the next step promises under 0.03 eV, or once they are under 0.35 eV/Å and two steps have gained under 0.03 eV.", "check_against_measurements": {"summary": "This method failed its comparison with measurements on such contacts. Against published electron barriers of 13 contacts on GaN and AlN, it was 1.16 eV off (root mean square), though studies of n-type and p-type layers differ by more than that among themselves. Within one study, the difference between two contacts was 1.00 eV off, which is worse than the 0.42 eV of predicting none. AlGaN₂, BN, most compounds and interface energies are unchecked. That comparison came before the search was made to favour stoichiometric faces, and a rerun of most of its cases was still worse than predicting none. The calculated gaps of GaN and AlN are 3.15 and 5.61 eV, against a measured 3.43 (Liu et al., MRS Proceedings) and 6.02 (Physical Review B 82, 075208, 2010). So these values are this method's, and aren't known to be a real contact's.", "properties": {}}, "notes": ["every interface is clean and at 0 K; the search lets the outer 3 to 4 Å of each crystal mix, which for a reactive metal can take up most or all of the contact, as that may be only 11 Å thick", "the search is short and can miss the lowest arrangement, and the barriers have no image lowering or band bending", "the k-mesh is shifted to leave out the zone's centre, so states at a band's very edge aren't sampled; a negative barrier means that the Fermi level lies in the band, and its size is rough", "VASP supplied the band edges' small steps from the k-mesh to the true extrema, and the spin–orbit shift", "in choosing the cells, any more or less N than a stoichiometric face has was priced at whichever end of the semiconductor's range of chemical potentials favours it least"], "electron_barrier_eV": 2.87, "hole_barrier_eV": 2.74, "hse06_band_gap_eV": 5.61, "interface_energy_J_per_m2": 2.98, "interface_energy_with_no_reservoir_J_per_m2": 3.02, "values_are": "means over the cells", "cells_without_a_result": 0, "barrier_standard_error_eV": 0.16, "barrier_standard_error_is": "from the 0.27 eV by which such a contact's cells usually scatter", "chemical_potentials_against_the_elements_eV": {"Al": -1.63, "N": -1.63, "Mo": -0.34, "Ir": -0.34}, "cells": [{"contact_face": "(010)", "contact_strains_percent": [5.1, 3.2], "area_angstrom2": 46.3, "formula": "Al54Ir20Mo20N54", "electron_barrier_eV": 2.95, "hole_barrier_eV": 2.66, "interface_energy_J_per_m2": 3.07, "k_mesh": [6, 4, 1], "largest_force_eV_per_angstrom": 0.097, "relaxation_settled": true, "thickest_mixed_layer_angstrom": 0.0, "contact_atoms": 40, "contact_atoms_over_3.6_angstrom_from_the_semiconductors": 28, "structure_from_the_learned_potential": {"lattice_angstrom": [[0.0, 4.974, 0.0], [-9.318, 0.0, 0.0], [-3.101, 2.49, 38.513]], "species": ["Mo", "Mo", "Mo", "Mo", "Ir", "Ir", "Ir", "Ir", "Mo", "Mo", "Al", "Al", "Al", "N", "N", "N", "N", "N", "Al", "Al", "N", "Al", "Al", "Al", "N", "N", "Al", "N", "N", "Al", "N", "N", "Al", "Al", "Al", "N", "Al", "N", "Al", "N", "Al", "N", "Al", "N", "Al", "N", "Al", "N", "Al", "N", "Al", "N", "Al", "N", "Al", "N", "Al", "N", "Al", "N", "Al", "N", "Al", "N", "Al", "N", "Al", "N", "Al", "N", "Al", "N", "Al", "N", "Al", "N", "Al", "N", "Al", "N", "Al", "N", "Al", "N", "Al", "N", "Al", "N", "Al", "N", "Al", "N", "Al", "N", "Al", "Al", "N", "N", "Al", "N", "N", "Al", "N", "N", "Al", "Al", "Al", "N", "Al", "Al", "N", "N", "N", "N", "N", "Al", "Al", "Al", "Mo", "Mo", "Ir", "Ir", "Ir", "Ir", "Mo", "Mo", "Mo", "Mo", "Ir", "Ir", "Ir", "Ir", "Mo", "Mo", "Mo", "Mo", "Ir", "Ir", "Ir", "Ir", "Mo", "Mo", "Mo", "Mo", "Ir", "Ir", "Ir", "Ir"], "cartesian_positions_angstrom": [[-3.101, 3.009, -15.495], [-7.756, 3.02, -15.245], [-0.798, 1.333, -15.111], [-5.41, 1.334, -15.114], [-5.437, 3.805, -13.864], [-0.773, 3.802, -13.864], [-3.105, 0.481, -13.845], [-7.767, 0.439, -13.663], [-3.107, 2.819, -13.022], [-7.762, 2.738, -12.788], [-6.3, 4.993, -11.318], [-9.231, 4.993, -11.318], [-3.108, 0.097, -11.313], [-9.199, 3.092, -11.19], [-6.334, 3.092, -11.19], [-3.106, 3.109, -11.099], [-1.505, 0.6, -10.41], [-4.71, 0.6, -10.409], [-1.467, 2.492, -10.342], [-4.747, 2.493, -10.343], [-7.766, 0.607, -10.247], [-7.766, 2.474, -10.127], [-1.539, 4.984, -8.564], [-4.674, 4.984, -8.564], [-1.53, 3.08, -8.559], [-4.683, 3.08, -8.559], [-7.766, 4.978, -8.46], [-7.766, 3.092, -8.414], [-3.107, 0.595, -7.682], [-3.107, 2.501, -7.66], [-6.198, 0.601, -7.618], [-0.017, 0.601, -7.618], [-0.021, 2.493, -7.58], [-6.192, 2.493, -7.58], [-6.206, 0.013, -5.815], [-6.206, 3.091, -5.814], [-3.106, 0.018, -5.849], [-3.106, 3.085, -5.861], [-0.005, 0.013, -5.815], [-0.006, 3.091, -5.814], [-7.765, 2.501, -4.931], [-7.765, 0.602, -4.931], [-4.659, 2.501, -4.931], [-4.659, 0.602, -4.931], [-1.553, 2.501, -4.931], [-1.553, 0.602, -4.931], [-4.659, 0.014, -3.138], [-4.659, 3.089, -3.138], [-1.553, 0.014, -3.138], [-1.553, 3.089, -3.138], [-7.765, 0.014, -3.138], [-7.765, 3.089, -3.138], [-6.212, 2.501, -2.242], [-6.212, 0.602, -2.242], [-3.106, 2.501, -2.242], [-3.106, 0.602, -2.242], [0.0, 2.501, -2.242], [0.0, 0.602, -2.242], [-3.106, 0.014, -0.448], [-3.106, 3.089, -0.448], [0.0, 0.014, -0.448], [0.0, 3.089, -0.448], [-6.212, 0.014, -0.448], [-6.212, 3.089, -0.448], [-4.659, 2.501, 0.448], [-4.659, 0.602, 0.448], [-1.553, 2.501, 0.448], [-1.553, 0.602, 0.448], [-7.765, 2.501, 0.448], [-7.765, 0.602, 0.448], [-1.553, 0.014, 2.242], [-1.553, 3.089, 2.242], [-7.765, 0.014, 2.242], [-7.765, 3.089, 2.242], [-4.659, 0.014, 2.242], [-4.659, 3.089, 2.242], [-3.106, 2.501, 3.138], [-3.106, 0.602, 3.138], [0.0, 2.501, 3.138], [0.0, 0.602, 3.138], [-6.212, 2.501, 3.138], [-6.212, 0.602, 3.138], [0.0, 0.014, 4.931], [0.0, 3.089, 4.931], [-6.212, 0.014, 4.931], [-6.212, 3.089, 4.931], [-3.106, 0.014, 4.931], [-3.106, 3.089, 4.931], [-1.553, 2.506, 5.849], [-1.553, 0.599, 5.862], [-7.77, 2.501, 5.815], [-7.771, 0.606, 5.814], [-4.653, 2.501, 5.815], [-4.654, 0.606, 5.814], [-4.638, 4.982, 7.58], [-7.785, 4.982, 7.58], [-4.642, 3.089, 7.618], [-7.78, 3.089, 7.618], [-1.552, 4.99, 7.66], [-1.552, 3.084, 7.683], [-6.212, 0.608, 8.412], [-6.21, 2.494, 8.46], [-3.128, 0.596, 8.558], [-9.294, 0.596, 8.559], [-9.301, 2.5, 8.565], [-3.119, 2.5, 8.565], [-6.212, 4.965, 10.126], [-6.209, 3.098, 10.245], [-3.191, 4.984, 10.343], [-9.228, 4.984, 10.344], [-3.153, 3.09, 10.41], [-9.265, 3.09, 10.411], [-1.551, 0.624, 11.102], [-4.78, 0.61, 11.185], [-7.642, 0.61, 11.192], [-1.55, 2.586, 11.315], [-7.671, 2.511, 11.32], [-4.744, 2.511, 11.32], [-6.202, 0.253, 12.792], [-1.552, 0.332, 13.025], [-6.207, 2.926, 13.67], [-1.548, 2.968, 13.849], [-8.533, 1.311, 13.868], [-3.878, 1.315, 13.87], [-8.556, 3.821, 15.11], [-3.85, 3.823, 15.112], [-6.2, 0.536, 15.247], [-1.542, 0.528, 15.496], [-8.519, 1.342, 16.548], [-3.886, 1.342, 16.55], [-6.206, 3.047, 16.478], [-1.548, 3.046, 16.603], [-6.201, 0.579, 17.904], [-1.542, 0.588, 18.03], [-8.51, 3.845, 17.817], [-3.901, 3.845, 17.818], [-8.532, 1.362, 19.258], [-3.873, 1.361, 19.259], [-6.205, 3.081, 19.206], [-1.546, 3.083, 19.311], [-6.2, 0.587, 20.484], [-1.542, 0.582, 20.608], [-8.558, 3.846, 20.689], [-3.851, 3.845, 20.692], [-8.546, 1.344, 21.969], [-3.859, 1.344, 21.97], [-6.205, 3.043, 21.912], [-1.546, 3.046, 22.038]]}, "structure_relaxed_in_r2scan": {"lattice_angstrom": [[0.0, 4.974, 0.0], [-9.318, 0.0, 0.0], [-3.101, 2.526, 38.511]], "species": ["Mo", "Mo", "Mo", "Mo", "Ir", "Ir", "Ir", "Ir", "Mo", "Mo", "Al", "Al", "Al", "N", "N", "N", "N", "N", "Al", "Al", "N", "Al", "Al", "Al", "N", "N", "Al", "N", "N", "Al", "N", "N", "Al", "Al", "Al", "N", "Al", "N", "Al", "N", "Al", "N", "Al", "N", "Al", "N", "Al", "N", "Al", "N", "Al", "N", "Al", "N", "Al", "N", "Al", "N", "Al", "N", "Al", "N", "Al", "N", "Al", "N", "Al", "N", "Al", "N", "Al", "N", "Al", "N", "Al", "N", "Al", "N", "Al", "N", "Al", "N", "Al", "N", "Al", "N", "Al", "N", "Al", "N", "Al", "N", "Al", "N", "Al", "Al", "N", "N", "Al", "N", "N", "Al", "N", "N", "Al", "Al", "Al", "N", "Al", "Al", "N", "N", "N", "N", "N", "Al", "Al", "Al", "Mo", "Mo", "Ir", "Ir", "Ir", "Ir", "Mo", "Mo", "Mo", "Mo", "Ir", "Ir", "Ir", "Ir", "Mo", "Mo", "Mo", "Mo", "Ir", "Ir", "Ir", "Ir", "Mo", "Mo", "Mo", "Mo", "Ir", "Ir", "Ir", "Ir"], "cartesian_positions_angstrom": [[-3.105, 2.924, -15.49], [-7.76, 2.95, -15.251], [-0.786, 1.277, -15.141], [-5.423, 1.276, -15.143], [-5.434, 3.797, -13.866], [-0.775, 3.796, -13.865], [-3.104, 0.5, -13.836], [-7.764, 0.46, -13.657], [-3.106, 2.833, -13.01], [-7.764, 2.749, -12.782], [-6.31, 5.016, -11.336], [-9.22, 5.016, -11.336], [-3.106, 0.124, -11.317], [-9.2, 3.11, -11.17], [-6.33, 3.11, -11.17], [-3.106, 3.13, -11.093], [-1.502, 0.618, -10.399], [-4.71, 0.618, -10.399], [-1.461, 2.505, -10.352], [-4.751, 2.505, -10.352], [-7.765, 0.622, -10.23], [-7.765, 2.485, -10.126], [-1.536, 4.995, -8.581], [-4.676, 4.995, -8.581], [-1.532, 3.092, -8.549], [-4.68, 3.092, -8.549], [-7.765, 4.989, -8.473], [-7.765, 3.104, -8.4], [-3.106, 0.601, -7.678], [-3.106, 2.508, -7.668], [-6.195, 0.607, -7.611], [-0.017, 0.607, -7.611], [-0.021, 2.501, -7.586], [-6.191, 2.501, -7.586], [-6.206, 0.015, -5.824], [-6.206, 3.093, -5.807], [-3.106, 0.019, -5.86], [-3.106, 3.085, -5.855], [-0.006, 0.015, -5.824], [-0.006, 3.093, -5.807], [-7.765, 2.501, -4.931], [-7.765, 0.602, -4.931], [-4.659, 2.501, -4.931], [-4.659, 0.602, -4.931], [-1.553, 2.501, -4.931], [-1.553, 0.602, -4.931], [-4.659, 0.014, -3.138], [-4.659, 3.089, -3.138], [-1.553, 0.014, -3.138], [-1.553, 3.089, -3.138], [-7.765, 0.014, -3.138], [-7.765, 3.089, -3.138], [-6.212, 2.501, -2.242], [-6.212, 0.602, -2.242], [-3.106, 2.501, -2.242], [-3.106, 0.602, -2.242], [0.0, 2.501, -2.242], [0.0, 0.602, -2.242], [-3.106, 0.014, -0.448], [-3.106, 3.089, -0.448], [0.0, 0.014, -0.448], [0.0, 3.089, -0.448], [-6.212, 0.014, -0.448], [-6.212, 3.089, -0.448], [-4.659, 2.501, 0.448], [-4.659, 0.602, 0.448], [-1.553, 2.501, 0.448], [-1.553, 0.602, 0.448], [-7.765, 2.501, 0.448], [-7.765, 0.602, 0.448], [-1.553, 0.014, 2.242], [-1.553, 3.089, 2.242], [-7.765, 0.014, 2.242], [-7.765, 3.089, 2.242], [-4.659, 0.014, 2.242], [-4.659, 3.089, 2.242], [-3.106, 2.501, 3.138], [-3.106, 0.602, 3.138], [0.0, 2.501, 3.138], [0.0, 0.602, 3.138], [-6.212, 2.501, 3.138], [-6.212, 0.602, 3.138], [0.0, 0.014, 4.931], [0.0, 3.089, 4.931], [-6.212, 0.014, 4.931], [-6.212, 3.089, 4.931], [-3.106, 0.014, 4.931], [-3.106, 3.089, 4.931], [-1.553, 2.507, 5.861], [-1.553, 0.6, 5.855], [-7.771, 2.502, 5.824], [-7.771, 0.607, 5.807], [-4.653, 2.502, 5.824], [-4.652, 0.607, 5.807], [-4.638, 4.99, 7.587], [-7.785, 4.99, 7.587], [-4.641, 3.097, 7.611], [-7.782, 3.097, 7.611], [-1.552, 4.998, 7.668], [-1.552, 3.092, 7.678], [-6.212, 0.621, 8.401], [-6.211, 2.506, 8.473], [-3.126, 0.61, 8.549], [-9.296, 0.61, 8.55], [-9.3, 2.513, 8.581], [-3.122, 2.513, 8.581], [-6.212, 4.978, 10.128], [-6.211, 3.115, 10.23], [-3.197, 5.0, 10.353], [-9.225, 5.0, 10.353], [-3.156, 3.112, 10.398], [-9.265, 3.112, 10.398], [-1.552, 0.654, 11.094], [-4.776, 0.632, 11.17], [-7.646, 0.632, 11.172], [-1.552, 2.622, 11.318], [-7.667, 2.538, 11.337], [-4.755, 2.538, 11.336], [-6.207, 0.28, 12.783], [-1.552, 0.366, 13.011], [-6.207, 2.968, 13.657], [-1.547, 3.01, 13.835], [-8.537, 1.337, 13.864], [-3.877, 1.339, 13.866], [-8.547, 3.794, 15.14], [-3.865, 3.796, 15.141], [-6.205, 0.495, 15.252], [-1.546, 0.47, 15.491], [-8.53, 1.282, 16.543], [-3.88, 1.281, 16.544], [-6.206, 3.027, 16.478], [-1.549, 3.017, 16.602], [-6.207, 0.531, 17.872], [-1.545, 0.538, 17.988], [-8.513, 3.807, 17.853], [-3.899, 3.807, 17.853], [-8.535, 1.308, 19.255], [-3.876, 1.309, 19.255], [-6.206, 3.021, 19.208], [-1.546, 3.022, 19.302], [-6.202, 0.541, 20.523], [-1.548, 0.534, 20.64], [-8.558, 3.81, 20.656], [-3.854, 3.81, 20.657], [-8.539, 1.286, 21.966], [-3.871, 1.286, 21.968], [-6.206, 3.022, 21.908], [-1.547, 3.032, 22.032]]}}, {"contact_face": "(001)", "contact_strains_percent": [1.1, -6.3], "area_angstrom2": 46.3, "formula": "Al54Ir25Mo23N54", "electron_barrier_eV": 2.92, "hole_barrier_eV": 2.69, "interface_energy_J_per_m2": 3.04, "k_mesh": [6, 4, 1], "largest_force_eV_per_angstrom": 0.093, "relaxation_settled": true, "thickest_mixed_layer_angstrom": 0.0, "contact_atoms": 48, "contact_atoms_over_3.6_angstrom_from_the_semiconductors": 32, "structure_from_the_learned_potential": {"lattice_angstrom": [[0.0, 4.974, 0.0], [-9.318, 0.0, 0.0], [1.095, -1.936, 39.562]], "species": ["Mo", "Mo", "Mo", "Mo", "Ir", "Ir", "Ir", "Ir", "Ir", "Ir", "Ir", "Ir", "Mo", "Ir", "Mo", "Mo", "Al", "Al", "N", "N", "N", "Al", "Al", "N", "N", "Al", "Al", "N", "N", "Al", "Al", "N", "N", "Al", "N", "N", "Al", "Al", "N", "Al", "Al", "N", "Al", "N", "Al", "N", "Al", "N", "Al", "N", "Al", "N", "Al", "N", "Al", "N", "Al", "N", "Al", "N", "Al", "N", "Al", "N", "Al", "N", "Al", "N", "Al", "N", "Al", "N", "Al", "N", "Al", "N", "Al", "N", "Al", "N", "Al", "N", "Al", "N", "Al", "N", "Al", "N", "Al", "N", "Al", "N", "Al", "N", "Al", "N", "Al", "N", "Al", "N", "Al", "Al", "Al", "N", "N", "N", "Al", "N", "N", "Al", "Al", "N", "Al", "N", "Al", "N", "N", "Al", "Al", "N", "N", "N", "Al", "Al", "Mo", "Mo", "Mo", "Mo", "Ir", "Ir", "Ir", "Ir", "Ir", "Ir", "Ir", "Ir", "Mo", "Mo", "Mo", "Mo", "Mo", "Mo", "Mo", "Mo", "Ir", "Ir", "Ir", "Ir", "Ir", "Ir", "Ir", "Ir", "Mo", "Mo", "Mo", "Mo"], "cartesian_positions_angstrom": [[-5.834, 2.468, -16.497], [-3.467, 3.703, -16.475], [-8.175, 1.259, -16.465], [-1.161, 4.945, -16.449], [-5.828, 4.96, -15.72], [-3.484, 1.229, -15.682], [-8.156, 3.736, -15.638], [-1.162, 2.46, -15.564], [-4.669, 3.083, -14.115], [-6.999, 1.77, -14.073], [-2.329, 4.408, -13.994], [-9.317, 0.557, -13.82], [-4.654, 0.622, -13.415], [-6.878, 4.205, -13.266], [-9.23, 2.959, -13.133], [-2.48, 1.996, -13.088], [-9.28, 0.105, -11.281], [-3.032, 4.844, -11.269], [-3.023, 2.967, -11.221], [-0.011, 3.13, -11.16], [-6.265, 3.182, -11.159], [-6.277, 0.05, -11.042], [-4.655, 2.499, -10.424], [-4.619, 0.59, -10.395], [-1.532, 0.568, -10.332], [-7.761, 2.542, -10.283], [-1.534, 2.457, -10.25], [-7.816, 0.671, -10.239], [-4.655, 3.072, -8.59], [-4.647, 4.97, -8.537], [-1.547, 4.968, -8.503], [-1.547, 3.076, -8.5], [-7.774, 3.105, -8.494], [-7.786, 4.996, -8.466], [-6.196, 0.601, -7.642], [-3.109, 0.592, -7.643], [-6.2, 2.505, -7.635], [-3.119, 2.491, -7.631], [-0.017, 0.605, -7.601], [-9.316, 2.498, -7.59], [-6.207, 0.014, -5.826], [-6.208, 3.087, -5.843], [-3.107, 0.012, -5.827], [-3.11, 3.085, -5.844], [-0.003, 0.012, -5.807], [-0.0, 3.091, -5.818], [-7.765, 2.501, -4.931], [-7.765, 0.602, -4.931], [-4.659, 2.501, -4.931], [-4.659, 0.602, -4.931], [-1.553, 2.501, -4.931], [-1.553, 0.602, -4.931], [-4.659, 0.014, -3.138], [-4.659, 3.089, -3.138], [-1.553, 0.014, -3.138], [-1.553, 3.089, -3.138], [-7.765, 0.014, -3.138], [-7.765, 3.089, -3.138], [-6.212, 2.501, -2.242], [-6.212, 0.602, -2.242], [-3.106, 2.501, -2.242], [-3.106, 0.602, -2.242], [0.0, 2.501, -2.242], [0.0, 0.602, -2.242], [-3.106, 0.014, -0.448], [-3.106, 3.089, -0.448], [0.0, 0.014, -0.448], [0.0, 3.089, -0.448], [-6.212, 0.014, -0.448], [-6.212, 3.089, -0.448], [-4.659, 2.501, 0.448], [-4.659, 0.602, 0.448], [-1.553, 2.501, 0.448], [-1.553, 0.602, 0.448], [-7.765, 2.501, 0.448], [-7.765, 0.602, 0.448], [-1.553, 0.014, 2.242], [-1.553, 3.089, 2.242], [-7.765, 0.014, 2.242], [-7.765, 3.089, 2.242], [-4.659, 0.014, 2.242], [-4.659, 3.089, 2.242], [-3.106, 2.501, 3.138], [-3.106, 0.602, 3.138], [0.0, 2.501, 3.138], [0.0, 0.602, 3.138], [-6.212, 2.501, 3.138], [-6.212, 0.602, 3.138], [0.0, 0.014, 4.931], [0.0, 3.089, 4.931], [-6.212, 0.014, 4.931], [-6.212, 3.089, 4.931], [-3.106, 0.014, 4.931], [-3.106, 3.089, 4.931], [-1.55, 2.502, 5.825], [-1.55, 0.602, 5.842], [-7.763, 2.499, 5.821], [-7.768, 0.599, 5.841], [-4.662, 2.5, 5.812], [-4.66, 0.604, 5.824], [-4.658, 4.986, 7.602], [-7.776, 4.979, 7.628], [-1.543, 4.995, 7.634], [-4.671, 3.091, 7.61], [-7.756, 3.081, 7.628], [-1.542, 3.091, 7.639], [-3.124, 2.509, 8.478], [-3.114, 0.618, 8.508], [-6.21, 0.586, 8.51], [-9.296, 2.488, 8.508], [-6.205, 2.48, 8.507], [-9.315, 0.593, 8.577], [-6.214, 4.94, 10.267], [-3.143, 3.158, 10.269], [-3.094, 0.065, 10.303], [-9.246, 3.097, 10.33], [-6.192, 3.049, 10.337], [-0.007, 5.002, 10.413], [-1.551, 2.564, 11.006], [-4.677, 0.631, 11.166], [-1.608, 0.724, 11.192], [-7.705, 0.486, 11.235], [-7.706, 2.365, 11.268], [-4.632, 2.592, 11.293], [-7.215, 4.452, 13.132], [-4.669, 0.45, 13.135], [-2.284, 1.638, 13.296], [-0.079, 3.072, 13.424], [-4.697, 2.991, 13.862], [-7.043, 1.887, 14.031], [-2.394, 4.201, 14.095], [-0.051, 0.56, 14.154], [-5.9, 4.881, 15.606], [-3.574, 1.17, 15.674], [-1.238, 2.404, 15.744], [-8.217, 3.64, 15.745], [-5.884, 2.392, 16.486], [-3.585, 3.661, 16.494], [-8.198, 1.151, 16.521], [-1.248, 4.897, 16.528], [-0.065, 3.024, 18.169], [-7.054, 4.269, 18.154], [-2.405, 1.78, 18.163], [-4.733, 0.534, 18.135], [-7.054, 1.781, 18.967], [-4.731, 3.025, 18.962], [-0.068, 0.54, 18.978], [-2.401, 4.266, 18.964], [-8.222, 3.646, 20.634], [-5.898, 4.888, 20.634], [-1.23, 2.403, 20.64], [-3.564, 1.157, 20.62], [-8.223, 1.161, 21.466], [-5.897, 2.4, 21.427], [-1.225, 4.888, 21.446], [-3.557, 3.643, 21.436]]}, "structure_relaxed_in_r2scan": {"lattice_angstrom": [[0.0, 4.974, 0.0], [-9.318, 0.0, 0.0], [1.077, -1.929, 39.579]], "species": ["Mo", "Mo", "Mo", "Mo", "Ir", "Ir", "Ir", "Ir", "Ir", "Ir", "Ir", "Ir", "Mo", "Ir", "Mo", "Mo", "Al", "Al", "N", "N", "N", "Al", "Al", "N", "N", "Al", "Al", "N", "N", "Al", "Al", "N", "N", "Al", "N", "N", "Al", "Al", "N", "Al", "Al", "N", "Al", "N", "Al", "N", "Al", "N", "Al", "N", "Al", "N", "Al", "N", "Al", "N", "Al", "N", "Al", "N", "Al", "N", "Al", "N", "Al", "N", "Al", "N", "Al", "N", "Al", "N", "Al", "N", "Al", "N", "Al", "N", "Al", "N", "Al", "N", "Al", "N", "Al", "N", "Al", "N", "Al", "N", "Al", "N", "Al", "N", "Al", "N", "Al", "N", "Al", "N", "Al", "Al", "Al", "N", "N", "N", "Al", "N", "N", "Al", "Al", "N", "Al", "N", "Al", "N", "N", "Al", "Al", "N", "N", "N", "Al", "Al", "Mo", "Mo", "Mo", "Mo", "Ir", "Ir", "Ir", "Ir", "Ir", "Ir", "Ir", "Ir", "Mo", "Mo", "Mo", "Mo", "Mo", "Mo", "Mo", "Mo", "Ir", "Ir", "Ir", "Ir", "Ir", "Ir", "Ir", "Ir", "Mo", "Mo", "Mo", "Mo"], "cartesian_positions_angstrom": [[-5.814, 2.445, -16.512], [-3.486, 3.706, -16.5], [-8.187, 1.256, -16.487], [-1.153, 4.927, -16.471], [-5.829, 4.942, -15.748], [-3.493, 1.225, -15.721], [-8.161, 3.732, -15.626], [-1.16, 2.441, -15.59], [-4.673, 3.076, -14.131], [-7.015, 1.753, -14.1], [-2.321, 4.433, -14.036], [-9.322, 0.579, -13.771], [-4.634, 0.616, -13.425], [-6.842, 4.203, -13.251], [-9.272, 2.999, -13.203], [-2.519, 2.017, -13.119], [-9.273, 0.091, -11.27], [-3.035, 4.875, -11.254], [-3.03, 2.99, -11.212], [-0.009, 3.139, -11.169], [-6.254, 3.185, -11.158], [-6.276, 0.06, -11.053], [-4.652, 2.508, -10.422], [-4.629, 0.601, -10.361], [-1.526, 0.584, -10.319], [-7.766, 2.551, -10.309], [-1.526, 2.472, -10.274], [-7.811, 0.68, -10.227], [-4.655, 3.081, -8.57], [-4.65, 4.979, -8.54], [-1.542, 4.977, -8.519], [-1.545, 3.083, -8.498], [-7.775, 3.112, -8.493], [-7.785, 5.002, -8.477], [-6.199, 0.607, -7.629], [-3.106, 0.595, -7.635], [-6.204, 2.511, -7.642], [-3.115, 2.496, -7.64], [-0.014, 0.609, -7.593], [-9.315, 2.504, -7.602], [-6.208, 0.016, -5.834], [-6.208, 3.089, -5.834], [-3.106, 0.013, -5.836], [-3.109, 3.086, -5.836], [-0.003, 0.013, -5.815], [-0.0, 3.092, -5.812], [-7.765, 2.501, -4.931], [-7.765, 0.602, -4.931], [-4.659, 2.501, -4.931], [-4.659, 0.602, -4.931], [-1.553, 2.501, -4.931], [-1.553, 0.602, -4.931], [-4.659, 0.014, -3.138], [-4.659, 3.089, -3.138], [-1.553, 0.014, -3.138], [-1.553, 3.089, -3.138], [-7.765, 0.014, -3.138], [-7.765, 3.089, -3.138], [-6.212, 2.501, -2.242], [-6.212, 0.602, -2.242], [-3.106, 2.501, -2.242], [-3.106, 0.602, -2.242], [0.0, 2.501, -2.242], [0.0, 0.602, -2.242], [-3.106, 0.014, -0.448], [-3.106, 3.089, -0.448], [0.0, 0.014, -0.448], [0.0, 3.089, -0.448], [-6.212, 0.014, -0.448], [-6.212, 3.089, -0.448], [-4.659, 2.501, 0.448], [-4.659, 0.602, 0.448], [-1.553, 2.501, 0.448], [-1.553, 0.602, 0.448], [-7.765, 2.501, 0.448], [-7.765, 0.602, 0.448], [-1.553, 0.014, 2.242], [-1.553, 3.089, 2.242], [-7.765, 0.014, 2.242], [-7.765, 3.089, 2.242], [-4.659, 0.014, 2.242], [-4.659, 3.089, 2.242], [-3.106, 2.501, 3.138], [-3.106, 0.602, 3.138], [0.0, 2.501, 3.138], [0.0, 0.602, 3.138], [-6.212, 2.501, 3.138], [-6.212, 0.602, 3.138], [0.0, 0.014, 4.931], [0.0, 3.089, 4.931], [-6.212, 0.014, 4.931], [-6.212, 3.089, 4.931], [-3.106, 0.014, 4.931], [-3.106, 3.089, 4.931], [-1.552, 2.503, 5.831], [-1.551, 0.603, 5.833], [-7.762, 2.499, 5.827], [-7.766, 0.6, 5.832], [-4.661, 2.5, 5.821], [-4.659, 0.604, 5.819], [-4.656, 4.99, 7.612], [-7.768, 4.984, 7.635], [-1.546, 4.999, 7.64], [-4.667, 3.094, 7.604], [-7.75, 3.085, 7.616], [-1.546, 3.095, 7.624], [-3.121, 2.514, 8.493], [-3.115, 0.621, 8.506], [-6.205, 0.595, 8.51], [-9.296, 2.497, 8.502], [-6.202, 2.49, 8.521], [-9.311, 0.603, 8.552], [-6.198, 4.96, 10.294], [-3.135, 3.158, 10.264], [-3.103, 0.066, 10.326], [-9.251, 3.111, 10.288], [-6.189, 3.07, 10.32], [-0.0, 5.014, 10.404], [-1.536, 2.576, 11.013], [-4.669, 0.642, 11.188], [-1.6, 0.731, 11.169], [-7.707, 0.515, 11.227], [-7.71, 2.407, 11.258], [-4.638, 2.569, 11.274], [-7.273, 4.493, 13.154], [-4.708, 0.456, 13.234], [-2.231, 1.589, 13.274], [-0.096, 3.052, 13.46], [-4.736, 2.997, 13.784], [-7.057, 1.927, 14.086], [-2.422, 4.132, 14.133], [-0.07, 0.543, 14.198], [-5.916, 4.872, 15.643], [-3.588, 1.167, 15.658], [-1.246, 2.388, 15.801], [-8.242, 3.646, 15.809], [-5.892, 2.377, 16.53], [-3.604, 3.662, 16.526], [-8.227, 1.155, 16.56], [-1.254, 4.879, 16.564], [-0.081, 3.021, 18.204], [-7.058, 4.261, 18.19], [-2.43, 1.776, 18.187], [-4.746, 0.532, 18.156], [-7.067, 1.775, 18.975], [-4.746, 3.021, 18.971], [-0.08, 0.534, 18.988], [-2.415, 4.26, 18.968], [-8.235, 3.643, 20.662], [-5.91, 4.884, 20.664], [-1.247, 2.396, 20.663], [-3.574, 1.144, 20.645], [-8.237, 1.156, 21.477], [-5.917, 2.394, 21.426], [-1.234, 4.877, 21.445], [-3.574, 3.634, 21.44]]}}, {"contact_face": "(010)", "contact_strains_percent": [3.2, -6.6], "area_angstrom2": 61.8, "formula": "Al72Ir24Mo24N72", "electron_barrier_eV": 2.73, "hole_barrier_eV": 2.87, "interface_energy_J_per_m2": 2.83, "k_mesh": [6, 2, 1], "largest_force_eV_per_angstrom": 0.112, "relaxation_settled": true, "thickest_mixed_layer_angstrom": 0.0, "contact_atoms": 48, "contact_atoms_over_3.6_angstrom_from_the_semiconductors": 32, "structure_from_the_learned_potential": {"lattice_angstrom": [[0.0, 4.974, 0.0], [-12.424, 0.0, 0.0], [-4.663, -2.472, 36.582]], "species": ["Mo", "Mo", "Mo", "Mo", "Mo", "Mo", "Ir", "Ir", "Ir", "Ir", "Ir", "Ir", "Mo", "Mo", "Mo", "Al", "Al", "Al", "Al", "N", "N", "N", "N", "N", "N", "N", "Al", "Al", "Al", "N", "Al", "Al", "Al", "Al", "N", "N", "N", "Al", "N", "N", "N", "N", "N", "Al", "Al", "Al", "Al", "Al", "N", "Al", "N", "Al", "N", "Al", "N", "Al", "N", "Al", "N", "Al", "N", "Al", "N", "Al", "N", "Al", "N", "Al", "N", "Al", "N", "Al", "N", "Al", "N", "Al", "N", "Al", "N", "Al", "N", "Al", "N", "Al", "N", "Al", "N", "Al", "N", "Al", "N", "Al", "N", "Al", "N", "Al", "N", "Al", "N", "Al", "N", "Al", "N", "Al", "N", "Al", "N", "Al", "N", "Al", "N", "Al", "N", "Al", "N", "Al", "N", "Al", "N", "Al", "N", "Al", "N", "Al", "N", "Al", "N", "Al", "Al", "Al", "Al", "N", "N", "N", "N", "N", "Al", "N", "N", "N", "Al", "Al", "Al", "Al", "N", "Al", "Al", "Al", "N", "N", "N", "N", "N", "N", "N", "Al", "Al", "Al", "Al", "Mo", "Mo", "Mo", "Ir", "Ir", "Ir", "Ir", "Ir", "Ir", "Mo", "Mo", "Mo", "Mo", "Mo", "Mo", "Ir", "Ir", "Ir", "Ir", "Ir", "Ir", "Mo", "Mo", "Mo", "Mo", "Mo", "Mo", "Ir", "Ir", "Ir", "Ir", "Ir", "Ir"], "cartesian_positions_angstrom": [[-9.84, 2.702, -15.654], [-5.668, 2.702, -15.653], [-1.543, 2.694, -15.442], [-7.752, 4.326, -15.444], [-3.614, 4.315, -15.335], [-11.891, 4.315, -15.338], [-7.756, 1.822, -14.156], [-3.66, 1.791, -14.078], [-11.85, 1.794, -14.079], [-9.779, 0.087, -13.922], [-5.732, 0.088, -13.92], [-1.542, 0.164, -13.788], [-9.757, 2.736, -13.024], [-5.762, 2.738, -13.023], [-1.55, 2.862, -12.863], [-6.153, 5.02, -11.324], [-9.38, 5.02, -11.324], [-3.005, 5.029, -11.309], [-0.105, 5.03, -11.308], [-2.987, 3.137, -11.171], [-0.122, 3.136, -11.168], [-9.381, 3.073, -11.113], [-6.149, 3.072, -11.114], [-7.766, 0.568, -10.426], [-4.593, 0.602, -10.382], [-10.94, 0.601, -10.382], [-7.765, 2.464, -10.331], [-10.998, 2.495, -10.3], [-4.532, 2.495, -10.298], [-1.556, 0.652, -10.248], [-1.555, 2.522, -10.138], [-7.766, 4.968, -8.571], [-10.893, 4.982, -8.544], [-4.638, 4.982, -8.544], [-7.766, 3.067, -8.559], [-10.899, 3.082, -8.529], [-4.632, 3.083, -8.528], [-1.554, 4.994, -8.465], [-1.554, 3.109, -8.409], [-6.212, 0.59, -7.673], [-9.32, 0.59, -7.673], [-12.415, 0.607, -7.61], [-3.118, 0.607, -7.61], [-9.324, 2.494, -7.642], [-6.208, 2.494, -7.642], [-12.415, 2.499, -7.571], [-3.116, 2.499, -7.57], [-6.211, 0.015, -5.843], [-6.211, 3.084, -5.852], [-3.109, 0.013, -5.811], [-3.11, 3.093, -5.809], [0.004, 0.013, -5.811], [0.004, 3.093, -5.809], [-9.318, 0.015, -5.843], [-9.318, 3.084, -5.853], [-7.765, 2.501, -4.931], [-7.765, 0.602, -4.931], [-4.659, 2.501, -4.931], [-4.659, 0.602, -4.931], [-1.553, 2.501, -4.931], [-1.553, 0.602, -4.931], [-10.871, 2.501, -4.931], [-10.871, 0.602, -4.931], [-4.659, 0.014, -3.138], [-4.659, 3.089, -3.138], [-1.553, 0.014, -3.138], [-1.553, 3.089, -3.138], [-10.871, 0.014, -3.138], [-10.871, 3.089, -3.138], [-7.765, 0.014, -3.138], [-7.765, 3.089, -3.138], [-6.212, 2.501, -2.242], [-6.212, 0.602, -2.242], [-3.106, 2.501, -2.242], [-3.106, 0.602, -2.242], [0.0, 2.501, -2.242], [0.0, 0.602, -2.242], [-9.318, 2.501, -2.242], [-9.318, 0.602, -2.242], [-3.106, 0.014, -0.448], [-3.106, 3.089, -0.448], [0.0, 0.014, -0.448], [0.0, 3.089, -0.448], [-9.318, 0.014, -0.448], [-9.318, 3.089, -0.448], [-6.212, 0.014, -0.448], [-6.212, 3.089, -0.448], [-4.659, 2.501, 0.448], [-4.659, 0.602, 0.448], [-1.553, 2.501, 0.448], [-1.553, 0.602, 0.448], [-10.871, 2.501, 0.448], [-10.871, 0.602, 0.448], [-7.765, 2.501, 0.448], [-7.765, 0.602, 0.448], [-1.553, 0.014, 2.242], [-1.553, 3.089, 2.242], [-10.871, 0.014, 2.242], [-10.871, 3.089, 2.242], [-7.765, 0.014, 2.242], [-7.765, 3.089, 2.242], [-4.659, 0.014, 2.242], [-4.659, 3.089, 2.242], [-3.106, 2.501, 3.138], [-3.106, 0.602, 3.138], [0.0, 2.501, 3.138], [0.0, 0.602, 3.138], [-9.318, 2.501, 3.138], [-9.318, 0.602, 3.138], [-6.212, 2.501, 3.138], [-6.212, 0.602, 3.138], [0.0, 0.014, 4.931], [0.0, 3.089, 4.931], [-9.318, 0.014, 4.931], [-9.318, 3.089, 4.931], [-6.212, 0.014, 4.931], [-6.212, 3.089, 4.931], [-3.106, 0.014, 4.931], [-3.106, 3.089, 4.931], [-1.553, 2.502, 5.844], [-1.554, 0.598, 5.852], [-10.87, 2.502, 5.844], [-10.87, 0.598, 5.852], [-7.768, 2.501, 5.811], [-7.769, 0.607, 5.809], [-4.655, 2.501, 5.811], [-4.655, 0.607, 5.809], [-7.774, 4.987, 7.571], [-4.648, 4.987, 7.571], [-10.865, 4.983, 7.642], [-1.557, 4.983, 7.642], [-7.774, 3.096, 7.61], [-4.647, 3.095, 7.609], [-10.869, 3.079, 7.673], [-1.552, 3.079, 7.673], [-6.211, 0.624, 8.408], [-6.21, 2.509, 8.463], [-9.29, 0.598, 8.529], [-3.132, 0.598, 8.529], [0.001, 0.583, 8.558], [-3.126, 2.498, 8.544], [-9.295, 2.498, 8.544], [-12.422, 2.484, 8.571], [-6.211, 5.01, 10.138], [-6.21, 3.14, 10.244], [-9.189, 4.985, 10.3], [-3.229, 4.985, 10.3], [-12.421, 4.955, 10.331], [-3.17, 3.091, 10.381], [-9.248, 3.091, 10.382], [-12.421, 3.059, 10.426], [-1.612, 0.59, 11.116], [-10.807, 0.59, 11.116], [-4.778, 0.651, 11.168], [-7.643, 0.652, 11.17], [-4.76, 2.544, 11.305], [-7.658, 2.545, 11.307], [-10.808, 2.538, 11.325], [-1.611, 2.538, 11.325], [-6.207, 0.38, 12.861], [-10.418, 0.251, 13.024], [-1.994, 0.254, 13.026], [-6.201, 2.661, 13.786], [-10.39, 2.583, 13.921], [-2.015, 2.585, 13.924], [-4.088, 4.293, 14.089], [-8.318, 4.289, 14.09], [-12.415, 4.32, 14.16], [-4.129, 1.843, 15.341], [-8.275, 1.842, 15.34], [-12.413, 1.851, 15.445], [-6.204, 0.22, 15.433], [-10.329, 0.227, 15.65], [-2.078, 0.228, 15.651], [-2.089, 2.65, 16.88], [-6.202, 2.624, 16.833], [-10.314, 2.649, 16.879], [-12.414, 4.356, 16.936], [-4.174, 4.379, 16.905], [-8.232, 4.379, 16.905], [-2.085, 0.22, 18.289], [-6.205, 0.229, 18.289], [-10.326, 0.22, 18.289], [-12.413, 1.851, 18.287], [-4.152, 1.858, 18.287], [-8.252, 1.858, 18.287], [-2.09, 2.651, 19.706], [-6.204, 2.626, 19.754], [-10.316, 2.651, 19.707], [-12.415, 4.355, 19.651], [-4.175, 4.378, 19.684], [-8.234, 4.378, 19.683]]}, "structure_relaxed_in_r2scan": {"lattice_angstrom": [[0.0, 4.974, 0.0], [-12.424, 0.0, 0.0], [-4.659, -2.484, 36.564]], "species": ["Mo", "Mo", "Mo", "Mo", "Mo", "Mo", "Ir", "Ir", "Ir", "Ir", "Ir", "Ir", "Mo", "Mo", "Mo", "Al", "Al", "Al", "Al", "N", "N", "N", "N", "N", "N", "N", "Al", "Al", "Al", "N", "Al", "Al", "Al", "Al", "N", "N", "N", "Al", "N", "N", "N", "N", "N", "Al", "Al", "Al", "Al", "Al", "N", "Al", "N", "Al", "N", "Al", "N", "Al", "N", "Al", "N", "Al", "N", "Al", "N", "Al", "N", "Al", "N", "Al", "N", "Al", "N", "Al", "N", "Al", "N", "Al", "N", "Al", "N", "Al", "N", "Al", "N", "Al", "N", "Al", "N", "Al", "N", "Al", "N", "Al", "N", "Al", "N", "Al", "N", "Al", "N", "Al", "N", "Al", "N", "Al", "N", "Al", "N", "Al", "N", "Al", "N", "Al", "N", "Al", "N", "Al", "N", "Al", "N", "Al", "N", "Al", "N", "Al", "N", "Al", "N", "Al", "Al", "Al", "Al", "N", "N", "N", "N", "N", "Al", "N", "N", "N", "Al", "Al", "Al", "Al", "N", "Al", "Al", "Al", "N", "N", "N", "N", "N", "N", "N", "Al", "Al", "Al", "Al", "Mo", "Mo", "Mo", "Ir", "Ir", "Ir", "Ir", "Ir", "Ir", "Mo", "Mo", "Mo", "Mo", "Mo", "Mo", "Ir", "Ir", "Ir", "Ir", "Ir", "Ir", "Mo", "Mo", "Mo", "Mo", "Mo", "Mo", "Ir", "Ir", "Ir", "Ir", "Ir", "Ir"], "cartesian_positions_angstrom": [[-9.846, 2.746, -15.604], [-5.67, 2.746, -15.603], [-1.546, 2.747, -15.43], [-7.758, 4.404, -15.423], [-3.621, 4.368, -15.323], [-11.896, 4.37, -15.325], [-7.759, 1.881, -14.171], [-3.644, 1.822, -14.109], [-11.872, 1.824, -14.109], [-9.787, 0.1, -13.913], [-5.73, 0.1, -13.912], [-1.546, 0.129, -13.775], [-9.763, 2.752, -12.989], [-5.755, 2.752, -12.988], [-1.548, 2.849, -12.847], [-6.153, 5.031, -11.322], [-9.375, 5.031, -11.322], [-3.009, 5.014, -11.315], [-0.098, 5.014, -11.315], [-2.992, 3.126, -11.16], [-0.115, 3.126, -11.158], [-9.381, 3.095, -11.087], [-6.147, 3.095, -11.087], [-7.764, 0.583, -10.418], [-4.59, 0.605, -10.376], [-10.939, 0.604, -10.377], [-7.764, 2.476, -10.336], [-10.998, 2.493, -10.294], [-4.531, 2.494, -10.292], [-1.553, 0.643, -10.252], [-1.554, 2.508, -10.145], [-7.764, 4.972, -8.583], [-10.892, 4.983, -8.555], [-4.637, 4.983, -8.554], [-7.764, 3.072, -8.548], [-10.897, 3.084, -8.515], [-4.632, 3.084, -8.514], [-1.553, 4.992, -8.481], [-1.553, 3.105, -8.406], [-6.211, 0.591, -7.67], [-9.319, 0.591, -7.67], [-12.414, 0.606, -7.61], [-3.115, 0.606, -7.609], [-9.32, 2.495, -7.644], [-6.209, 2.495, -7.644], [-12.415, 2.498, -7.573], [-3.114, 2.498, -7.572], [-6.212, 0.015, -5.849], [-6.212, 3.084, -5.847], [-3.109, 0.013, -5.817], [-3.11, 3.093, -5.804], [0.003, 0.013, -5.817], [0.004, 3.093, -5.804], [-9.318, 0.015, -5.849], [-9.318, 3.084, -5.847], [-7.765, 2.501, -4.931], [-7.765, 0.602, -4.931], [-4.659, 2.501, -4.931], [-4.659, 0.602, -4.931], [-1.553, 2.501, -4.931], [-1.553, 0.602, -4.931], [-10.871, 2.501, -4.931], [-10.871, 0.602, -4.931], [-4.659, 0.014, -3.138], [-4.659, 3.089, -3.138], [-1.553, 0.014, -3.138], [-1.553, 3.089, -3.138], [-10.871, 0.014, -3.138], [-10.871, 3.089, -3.138], [-7.765, 0.014, -3.138], [-7.765, 3.089, -3.138], [-6.212, 2.501, -2.242], [-6.212, 0.602, -2.242], [-3.106, 2.501, -2.242], [-3.106, 0.602, -2.242], [0.0, 2.501, -2.242], [0.0, 0.602, -2.242], [-9.318, 2.501, -2.242], [-9.318, 0.602, -2.242], [-3.106, 0.014, -0.448], [-3.106, 3.089, -0.448], [0.0, 0.014, -0.448], [0.0, 3.089, -0.448], [-9.318, 0.014, -0.448], [-9.318, 3.089, -0.448], [-6.212, 0.014, -0.448], [-6.212, 3.089, -0.448], [-4.659, 2.501, 0.448], [-4.659, 0.602, 0.448], [-1.553, 2.501, 0.448], [-1.553, 0.602, 0.448], [-10.871, 2.501, 0.448], [-10.871, 0.602, 0.448], [-7.765, 2.501, 0.448], [-7.765, 0.602, 0.448], [-1.553, 0.014, 2.242], [-1.553, 3.089, 2.242], [-10.871, 0.014, 2.242], [-10.871, 3.089, 2.242], [-7.765, 0.014, 2.242], [-7.765, 3.089, 2.242], [-4.659, 0.014, 2.242], [-4.659, 3.089, 2.242], [-3.106, 2.501, 3.138], [-3.106, 0.602, 3.138], [0.0, 2.501, 3.138], [0.0, 0.602, 3.138], [-9.318, 2.501, 3.138], [-9.318, 0.602, 3.138], [-6.212, 2.501, 3.138], [-6.212, 0.602, 3.138], [0.0, 0.014, 4.931], [0.0, 3.089, 4.931], [-9.318, 0.014, 4.931], [-9.318, 3.089, 4.931], [-6.212, 0.014, 4.931], [-6.212, 3.089, 4.931], [-3.106, 0.014, 4.931], [-3.106, 3.089, 4.931], [-1.553, 2.502, 5.849], [-1.553, 0.598, 5.847], [-10.87, 2.502, 5.849], [-10.87, 0.598, 5.847], [-7.768, 2.501, 5.818], [-7.769, 0.607, 5.804], [-4.655, 2.501, 5.818], [-4.655, 0.607, 5.804], [-7.773, 4.986, 7.573], [-4.65, 4.986, 7.573], [-10.867, 4.984, 7.644], [-1.555, 4.984, 7.645], [-7.774, 3.094, 7.61], [-4.649, 3.094, 7.61], [-10.869, 3.079, 7.67], [-1.554, 3.079, 7.671], [-6.212, 0.62, 8.407], [-6.212, 2.507, 8.482], [-9.291, 0.599, 8.515], [-3.132, 0.599, 8.516], [0.001, 0.587, 8.549], [-3.127, 2.498, 8.556], [-9.296, 2.498, 8.556], [-12.423, 2.487, 8.584], [-6.212, 4.997, 10.146], [-6.212, 3.132, 10.253], [-9.189, 4.983, 10.294], [-3.232, 4.982, 10.295], [-12.422, 4.965, 10.338], [-3.174, 3.093, 10.378], [-9.248, 3.094, 10.377], [-12.422, 3.072, 10.419], [-1.615, 0.61, 11.089], [-10.806, 0.61, 11.089], [-4.773, 0.641, 11.159], [-7.65, 0.642, 11.161], [-4.756, 2.529, 11.316], [-7.667, 2.529, 11.316], [-10.811, 2.546, 11.324], [-1.61, 2.547, 11.324], [-6.207, 0.364, 12.849], [-10.413, 0.267, 12.99], [-1.999, 0.268, 12.991], [-6.205, 2.619, 13.776], [-10.389, 2.59, 13.914], [-2.022, 2.59, 13.916], [-4.108, 4.314, 14.112], [-8.303, 4.312, 14.112], [-12.418, 4.371, 14.173], [-4.131, 1.888, 15.329], [-8.28, 1.886, 15.328], [-12.417, 1.919, 15.425], [-6.205, 0.264, 15.432], [-10.329, 0.262, 15.604], [-2.082, 0.262, 15.605], [-2.093, 2.66, 16.898], [-6.205, 2.637, 16.855], [-10.317, 2.66, 16.898], [-12.417, 4.376, 16.922], [-4.165, 4.399, 16.894], [-8.246, 4.399, 16.894], [-2.074, 0.211, 18.283], [-6.205, 0.205, 18.283], [-10.336, 0.211, 18.283], [-12.416, 1.85, 18.282], [-4.162, 1.848, 18.282], [-8.249, 1.848, 18.282], [-2.094, 2.66, 19.667], [-6.206, 2.636, 19.711], [-10.316, 2.66, 19.668], [-12.417, 4.376, 19.644], [-4.165, 4.398, 19.673], [-8.246, 4.399, 19.673]]}}], "notes_on_the_results": {"notes": ["the search could add or remove atoms at the chemical potentials given, as if from a reservoir, and the interface energy includes what that gained; had the two crystals been their only source, with pure elements left over, the same cells would give 3.02 J/m², or less if those elements reacted in turn"]}, "run_times": ["structure search with the learned potential PET-MAD, 5 runs (148 to 198 atoms): 556 to 990 s each on 16 vCPUs (AMD EPYC).", "r²SCAN relaxation in our DFT code, 3 runs (148 to 192 atoms): 352 to 369 s each on 16 vCPUs (Intel Xeon).", "r²SCAN single point in our DFT code (148 atoms): 1,456 s on 16 vCPUs (Intel Xeon).", "r²SCAN single point in our DFT code, 2 runs (156 to 192 atoms): 209 to 225 s each on 16 vCPUs (Intel Xeon)."]}